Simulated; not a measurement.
{"formula": "BaYCuTe2Se", "space_group": "Cmcm", "property": "point defect", "of": {"defect": "Se vacancy"}, "method": {"name": "r²SCAN+rVV10 supercell at one k-point, searched from several starting structures in PBEsol, corrected for its size, and set against HSE06's band edges", "program": "VASP 6.6.1, with our DFT code for the band edges and the permittivity, and pydefect 0.10.1 for the correction", "known_error": "Seven anion vacancies' levels were 0.6 eV from measured ones on average; formation energies were 0.5 eV off for Schottky and Frenkel pairs, nearly all in halides, and a like calculation of neutral oxygen vacancies was 0.8 eV off."}, "notes": ["Charges from +2 to 0 were calculated, in a supercell of 48 atoms whose images lie 9.8 Å apart. There, at one mean-value k-point, away from Γ, VASP relaxed six defect structures with PBEsol, and then, with r²SCAN+rVV10, the best at each charge that the defect held. A relaxation stops, often at its first step in the second functional, once it is predicted to gain under 4 meV more in the first or 8 meV in the second, and that gain is counted. One that runs out of steps may have up to 50 meV left. The size correction (after Kumagai and Oba) uses a static permittivity of 13.5 to 15.3 by axis.", "Only the nearest neighbours are listed, so longer bonds may be left out.", "The remaining notes are on the crystal's structure and ground state.", "r²SCAN+rVV10 puts Cu's and Ag's filled d levels too high, so such a compound's gap is typically 0.6 to 1.1 eV too narrow, and can close.", "With spin–orbit coupling a gap in r²SCAN+rVV10 is usually too narrow, so it needn't be nearer the real one than the gap without."], "caution": "Some of these results are doubtful; see the notes after them.", "values": {"host_band_gap_eV": 1.27, "stable_charges": [2, 0], "further_charges_may_be_stable": true, "transition_levels": [{"charges": "+2/0", "above_valence_band_eV": 0.63, "below_conduction_band_eV": 0.64}], "formation_energy_with_fermi_level_at_valence_band_top_eV": {"+2": 1.5, "+1": 2.57, "0": 2.76}, "formation_energy_with_fermi_level_in_mid_gap_eV": 2.76, "growth_for_these_energies": {"favours_the_defect": "most", "chemical_potentials_from_elements_at_0_K_eV": {"Se": -1.08}, "in_equilibrium_with": ["elemental Cu", "solid BaYCuTe₃ from the Materials Project", "solid BaTe from the Materials Project", "solid BaY₂Se₄ from the Materials Project"]}, "opposite_growth": {"chemical_potentials_from_elements_at_0_K_eV": {"Se": -0.78}, "in_equilibrium_with": ["solid BaYCuSe₃ from the Materials Project", "solid BaY₂Se₄ from the Materials Project", "solid BaTe₃ from the Materials Project", "solid Cu₅Te₄ from our own calculations"], "adds_to_formation_energy_eV": 0.3}, "capture_of_a_carrier": {"charge_before": 1, "captures": "hole", "zero_phonon_line_eV": 1.07, "relaxation_energy_eV": 1.36, "mean_phonon_energy_meV": null, "huang_rhys_factor": null, "classical_barrier_to_nonradiative_capture_eV": null, "emission_peak_if_radiative_eV": null, "emission_width_at_300_K_eV": null}}, "structure": {"cell": {"a": 4.327, "b": 14.663, "c": 10.849}, "sites": [["Ba", "4c", 0, 0.2693, 0.25], ["Y", "4a", 0, 0, 0], ["Cu", "4c", 0, 0.5293, 0.25], ["Te", "8f", 0, 0.3595, 0.5609], ["Se", "4c", 0, 0.9383, 0.25]], "relaxed_in": "r²SCAN+rVV10", "starting_structure": "a calculated one from the Open Quantum Materials Database"}, "ground_state": {"method": "r²SCAN+rVV10", "program": "our DFT code", "energy_above_hull_meV_per_atom": 0, "magnetic_order": "none"}, "notes_on_the_results": {"notes": ["Aligned by the mean electrostatic potential, HSE06's valence-band top lies 0.40 eV below r²SCAN+rVV10's, and its conduction-band bottom 0.06 eV above r²SCAN+rVV10's, whose gap is 0.80 eV with the supercell's settings. These values leave out spin–orbit coupling, which narrows the ground state's gap by 0.14 eV. Unless it is said below, a deep level stays put while those edges move, so its depth changes by that edge's shift.", "The level (+2/0) takes more than one electron at once (negative U), and there the charge +1 lies 0.44 eV higher.", "At a charge of +2, its 2 nearest Cu (at first 2.54 Å away) move about 0.65 Å outwards, and its 2 nearest Y (at first 2.86 Å away) move about 0.3 Å outwards. At a charge of 0, one Cu atom nearby moves 1.0 Å towards the site, and then has 1 Cu at 2.38 Å, 2 Te at 2.67 Å and 2 Y at 3.05 Å, while one other Cu atom moves 1.0 Å towards the site.", "At a charge of +1 the defect can capture a hole from the valence-band top, which frees 1.07 eV. The atoms then rearrange, by 17.6 amu^½ Å in mass-weighted distance, and give 1.36 eV to phonons, which is more than that, so it gives off no light. An atom moves by 1.5 Å or more, so that distance is too long if a like site lies nearer. By the forces that set off that motion, the phonons' mean energy is 4 meV, and so the Huang–Rhys factor is 341. The two states' parabolas cross 0.02 eV up, which is the classical barrier to capture without light. Any error in HSE06's gap passes into these energies. This capture is at the level (+2/+1), 1.07 eV above the valence-band top and 0.20 eV below the conduction-band bottom. That isn't among the levels above, since the state at a charge of +1 misses being stable by 0.44 eV where it comes nearest. In that state, with one unpaired electron and 74% of the atoms' spin on two Cu, two Y and four Te, one Cu atom nearby moves 1.0 Å, and then has 1 Cu at 2.48 Å, 2 Te at 2.57 Å, 2 Y at 3.20 Å and 1 Ba at 3.48 Å, while one other Cu atom moves 0.9 Å. One pair of parabolas doesn't describe so long a move, so the phonons' energy, the Huang–Rhys factor and the barrier can't be trusted. In our tests in GaN, this method's emission peaks were 0.15 to 0.9 eV too low.", "No run was made at a negative charge, since the search stops where PBEsol shows no level of the defect's own for more electrons, so such a state isn't ruled out."]}, "run_times": {"this_property": ["Our DFT code, r²SCAN single point, 2 runs (12 atoms): 13 s (48 k-points) and 18 s (120 k-points) on 4 vCPUs (AMD EPYC).", "Our DFT code, r²SCAN single point with band energies (12 atoms, 80 k-points, bands at 71 k-points): 13 s on 16 vCPUs (AMD EPYC).", "Our DFT code, r²SCAN single point with band energies (12 atoms, 80 k-points, bands at 15 k-points): 19 s on 4 vCPUs (AMD EPYC).", "Our DFT code, HSE06 single point with band energies (12 atoms, 60 k-points, bands at 2 k-points): 3.5 min on 16 vCPUs (Intel Xeon).", "Our DFT code, HSE06 single point (12 atoms, 60 k-points): 2.0 min on 16 vCPUs (Intel Xeon).", "Our DFT code, r²SCAN single point with band energies (12 atoms, 81 k-points, bands at 4 k-points): 17 s on 4 vCPUs (Intel Xeon).", "Our DFT code, r²SCAN DFPT Γ-point phonons, permittivity and Born charges with their ground state (12 atoms, 80 k-points, 240-point k-mesh for the density and further k-points of its own for the field's response): 2.9 min on 16 vCPUs (Intel Xeon).", "pydefect, finite-size charge corrections, 8 runs: 2 to 3 s each on 4 vCPUs (AMD EPYC), summing to 20 s.", "Its runs, timed or not, include those on the perfect crystal, and any on an element, but not those behind its hull of competing phases."]}}